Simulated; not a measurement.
{"formula": "MgCd2O3", "space_group": "P-3m1", "property": "Seebeck coefficient against doping and temperature", "of": {"carriers": "electrons"}, "method": {"name": "Boltzmann equation at a constant relaxation time, on r²SCAN's bands with spin–orbit coupling", "program": "The DFT code and BoltzTraP2 26.3.1", "known_error": "In our only tests with gaps over 1 eV in r²SCAN, on three oxides and TiCoSb, whose gaps reach 2.2 eV, it fell short of all 14 measured coefficients, typically by a third. Our checks add no k-points between the lines that a note describes, so a value can occasionally be off by several times what they show, above all where many bands cross near an edge, as in a supercell."}, "notes": ["Each mass is that of one parabolic band with as many electrons and the same conductivity or Seebeck coefficient.", "The values without an axis are for grains of all orientations side by side.", "While one sign of carrier conducts, the coefficient depends on how the relaxation time changes with energy, and not on its length. The second set of values has scattering in proportion to the density of states, which in doped crystals missed measurements by more, nearly always falling short, and sometimes had the wrong sign.", "The highest power factor is sought among the dopings of 10¹⁷ to 10²¹ per cm³ that give the coefficient the carriers' own sign, and leave the Fermi level within 0.5 eV of the gap.", "Doping only moves the Fermi level in the static crystal's bands, which is crude at 10²¹ per cm³. Phonon drag and polarons are left out, and whether the crystal can be so doped or so heated isn't calculated.", "The remaining notes are on the crystal's structure and ground state.", "The gap of an oxide of Zn, Cd, In or tetravalent Sn in r²SCAN is often half the real one."], "caution": "Some of these results are doubtful; see the notes after them.", "values": {"net_doping_per_cm3": [1e+18, 1e+19, 1e+20, 1e+21], "seebeck_coefficient_microvolt_per_K": {"300 K": [-295, -122, -32, null], "600 K": [-386, -197, -63, null], "900 K": [-438, -248, -92, null]}, "seebeck_coefficient_with_scattering_by_density_of_states_microvolt_per_K": {"300 K": [-250, -86, -15, null], "600 K": [-336, -151, -32, null], "900 K": [-386, -196, -51, null]}, "seebeck_coefficient_by_axis_microvolt_per_K": {"a": {"300 K": [-295, -122, -32, null], "600 K": [-386, -197, -63, null], "900 K": [-439, -248, -93, null]}, "c": {"300 K": [-296, -122, -32, null], "600 K": [-386, -197, -63, null], "900 K": [-438, -247, -92, null]}}, "conductivity_over_relaxation_time_1e18_per_ohm_m_s": {"300 K": [0.13, 1.2, 11, null], "600 K": [0.12, 1.2, 10, null], "900 K": [0.12, 1.2, 10, null]}, "conductivity_over_relaxation_time_by_axis_1e18_per_ohm_m_s": {"a": {"300 K": [0.13, 1.2, 10, null], "600 K": [0.12, 1.2, 10, null], "900 K": [0.12, 1.1, 10, null]}, "c": {"300 K": [0.13, 1.3, 11, null], "600 K": [0.13, 1.2, 11, null], "900 K": [0.12, 1.2, 11, null]}}, "undoped_seebeck_coefficient_microvolt_per_K": {"900 K": -429}, "undoped_seebeck_coefficient_with_scattering_by_density_of_states_microvolt_per_K": {"900 K": -610}, "undoped_seebeck_coefficient_by_axis_microvolt_per_K": {"a": {"900 K": -467}, "c": {"900 K": -361}}, "undoped_conductivity_over_relaxation_time_1e18_per_ohm_m_s": {"900 K": 0.01}, "undoped_conductivity_over_relaxation_time_by_axis_1e18_per_ohm_m_s": {"a": {"900 K": 0.0095}, "c": {"900 K": 0.011}}, "undoped_carriers_of_each_sign_per_cm3": {"900 K": 7.4e+16}, "fermi_level_above_the_conduction_band_bottom_eV": {"300 K": [-0.02, 0.07, 0.33, null], "600 K": [-0.1, 0.04, 0.32, null], "900 K": [-0.2, -0.01, 0.31, null]}, "conductivity_mass_in_electron_masses": {"300 K": [0.22, 0.23, 0.27, null], "600 K": [0.23, 0.23, 0.27, null], "900 K": [0.24, 0.24, 0.28, null]}, "seebeck_mass_in_electron_masses": {"300 K": [0.21, 0.21, 0.23, null], "600 K": [0.22, 0.22, 0.23, null], "900 K": [0.22, 0.22, 0.24, null]}, "highest_power_factor_over_relaxation_time_1e10_W_per_m_K2_s": {"300 K": 1.9, "600 K": 5.2, "900 K": 9.3}, "doping_at_that_power_factor_per_cm3": {"300 K": 9e+18, "600 K": 3e+19, "900 K": 5e+19}, "seebeck_coefficient_at_that_power_factor_microvolt_per_K": {"300 K": -132, "600 K": -133, "900 K": -136}, "gap_of_these_bands_eV": 1.24}, "structure": {"cell": {"a": 3.197, "c": 8.001}, "sites": [["Mg", "1a", 0, 0, 0], ["Cd", "2d", "1/3", "2/3", 0.3234], ["O", "1b", 0, 0, 0.5], ["O", "2d", "1/3", "2/3", 0.858]], "relaxed_in": "r²SCAN", "starting_structure": "a calculated one from the Open Quantum Materials Database"}, "ground_state": {"method": "r²SCAN", "program": "dft", "energy_above_hull_meV_per_atom": 52, "magnetic_order": "none"}, "notes_on_the_results": {"notes": ["The bands have a gap of 1.24 eV, against a gap of 1.25 eV without spin–orbit coupling.", "Within 0.3 eV of their bottom, the conduction bands have minima at Γ (one valley).", "The sums count the calculated bands' states within 1.2 eV of the band edges, with BoltzTraP2's limit on the Fermi function's argument (fd._FD_XMAX) set to 60. For the second set, our script finds the mean squared velocity at each energy in bins of 0.005 meV, on up to eight randomly shifted k-meshes.", "BoltzTraP2 interpolated the bands from 1,790 k-points that symmetry leaves distinct, and misses further points near the edges by about 1 meV. The crystal's lattice planes lie up to 8.0 Å apart, so each k-point near a band edge was put on a line of 16 across the zone, at right angles to those planes. As a check, the sums were repeated with lines of half as many, and with a Fourier series that is smoother from one line to the next, each time with other random shifts. That changes the given tables of Seebeck coefficients and conductivities by 1% or less, with a coefficient's size taken as at least 86 μV/K and at most 500.", "The undoped values hang on the gap, and the coefficient above all on the assumption that electrons and holes have the same relaxation time. At 900 K they hold only for a perfect crystal, since a real one's defects can outnumber so few carriers. At 300 and 600 K so few carriers cross the gap that they aren't given.", "A null Seebeck coefficient at one doping is where the Fermi level would lie over 0.5 eV beyond the gap, which wasn't calculated."]}, "run_times": {"this_property": ["r²SCAN+SOC single point with band energies (6 atoms, 144 k-points, bands at 69 k-points): 16 s on 4 vCPUs (Intel Xeon).", "r²SCAN+SOC single point with band energies, 2 runs (6 atoms, 144 k-points): 15 s (bands at 265 k-points) and 21 s (bands at 284 k-points) on 16 vCPUs (Intel Xeon).", "r²SCAN+SOC single point with band energies, 5 runs (6 atoms, 144 k-points, bands at 242 k-points): 25 s to 5.0 min each on 4 vCPUs (Intel Xeon), summing to 7.0 min.", "BoltzTraP2, band interpolation and Boltzmann transport, 3 runs (6 atoms, 8 bands): from 35 s to 42 s (both of those: 1,790 irreducible k-points) on 4 vCPUs (AMD EPYC), summing to 1.9 min.", "BoltzTraP2, band interpolation and search for valleys (6 atoms, 8 bands, 586 irreducible k-points): 5 s on 4 vCPUs (Intel Xeon).", "Together these used 46 vCPU-minutes."]}}